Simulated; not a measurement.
{"formula": "Bi(NO3)(SeO3)", "space_group": "C2/c", "property": "band gap", "method": {"name": "HSE06, without phonons or spin–orbit coupling, but for the values that name the coupling", "program": "dft", "known_error": "In our tests on 56 compounds of Tl, Pb or Bi, HSE06 without spin–orbit coupling missed the measured gap by 0.5 eV on average, and was usually too wide."}, "notes": ["The nitrate ion also absorbs light near 4.1 eV, by an excitation within the ion, which a band gap leaves out (in water at 303 nm: Holliman et al., 2017, Sci. Rep. 7, 11105).", "HSE06's band edges were sought on its k-mesh, at points where the ground state's bands lie at or near their edges, and where its own levels pointed to a narrower gap. So a place that symmetry doesn't fix is usually taken from those bands, and is only rough.", "The change that spin–orbit coupling makes to the gap is from HSE06 made self-consistent with it.", "HSE06's band edges weren't searched for again with the coupling, so its gap with that may really be narrower.", "In our tests on 16 gaps under 4 eV, HSE06 with the coupling was 0.2 eV narrower than measured on average, and it can be 1 eV narrower in an ionic crystal.", "Coordinates of k are in the reciprocal axes of the conventional cell."], "caution": "The crystal's structure or ground state is in some doubt; see the notes after the results.", "structure": {"cell": {"a": 15.289, "b": 4.907, "c": 14.026, "beta": 112.85}, "sites": [["Bi", "8f", 0.1932, 0.161, 0.1022], ["N", "8f", 0.0555, 0.3443, 0.597], ["Se", "8f", 0.1342, 0.1175, 0.3289], ["O", "8f", 0.0068, 0.1439, 0.596], ["O", "8f", 0.0391, 0.4245, 0.1223], ["O", "8f", 0.1265, 0.3182, 0.57], ["O", "8f", 0.1704, 0.4452, 0.3436], ["O", "8f", 0.1977, 0.0253, 0.7631], ["O", "8f", 0.2038, 0.0369, 0.9433]], "relaxed_in": "r²SCAN+rVV10", "starting_structure": "a calculated one from the Open Quantum Materials Database"}, "values": {"band_gap_eV": 4.46, "gap_type": "indirect", "valence_top_at": "near k = (0.33, 0, −0.51)", "conduction_bottom_at": "zone-boundary point k = (1, 0, 0)", "least_direct_gap_eV": 4.52, "least_direct_gap_at": "near k = (0.5, 0, −0.5)", "band_gap_with_spin_orbit_eV": 4.16, "least_direct_gap_with_spin_orbit_eV": 4.33}, "ground_state": {"method": "r²SCAN+rVV10", "program": "dft", "energy_above_hull_meV_per_atom": 0, "band_gap_eV": 3.43, "band_gap_with_spin_orbit_eV": 3.26, "magnetic_order": "none"}, "notes_on_the_results": {"notes": ["The remaining notes are on the crystal's structure and ground state.", "The ground state's band edges weren't searched for again with spin–orbit coupling, so its gap with that may be too wide."]}, "run_times": {"this_property": ["HSE06 single point with band energies, 2 runs (36 atoms): 29 s (12 k-points, bands at 2 k-points) and 41 s (16 k-points, bands at 4 k-points) on 16 vCPUs (AMD EPYC).", "HSE06+SOC single point with band energies (36 atoms, 12 k-points, bands at 2 k-points): 2.6 min on 32 vCPUs (AMD EPYC).", "Together these used 1.7 vCPU-hours."]}}